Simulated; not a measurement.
{"formula": "KBrO3", "space_group": "R3m", "property": "Raman spectrum", "method": {"name": "harmonic modes at Γ, from force constants, Born charges and Raman tensors by perturbation theory in r²SCAN, with Placzek's formula for a powder's areas at 532 nm and 300 K, off resonance", "program": "The DFT code, with our own scripts for the modes, their symmetries and their areas", "known_error": "In our tests on 40 insulators, half of 110 measured Raman lines were met within 1.4%, and nine in ten within 7%; the line of largest area was the one that is measured strongest in 8 of 10 crystals (whose spectra we took from memory), and no efficiency was set against a measured one."}, "notes": ["Strongest means of largest area. Widths aren't calculated, and a narrow line may stand taller.", "Only a few kinds of bond are examined in naming a mode's motion, so it may also stretch others.", "Stability away from Γ wasn't calculated.", "The remaining notes are on the crystal's structure and ground state.", "The gap in r²SCAN is typically 20 to 30% too narrow, by our tests."], "caution": "Some of these results are doubtful; see the notes after them.", "values": {"lines_allowed_by_symmetry": 7, "strongest_line_cm-1": 800, "strongest_line_percent_of_area": 48, "strongest_line_efficiency_1e-9_per_cm_per_sr": 420, "total_efficiency_1e-9_per_cm_per_sr": 890, "lines": [{"frequency_cm-1": 98, "symmetry": "A1", "area_percent_of_strongest": "<1", "kinetic_energy_and_motion": "K 77%"}, {"frequency_cm-1": 112, "symmetry": "E", "area_percent_of_strongest": "<1", "kinetic_energy_and_motion": "K 76%"}, {"frequency_cm-1": 165, "symmetry": "E", "area_percent_of_strongest": 22, "kinetic_energy_and_motion": "O 93%; turns BrO₃ groups"}, {"frequency_cm-1": 348, "symmetry": "E", "area_percent_of_strongest": 14, "kinetic_energy_and_motion": "O 88%; bends BrO₃ groups"}, {"frequency_cm-1": 418, "symmetry": "A1", "area_percent_of_strongest": 3, "kinetic_energy_and_motion": "O 74%, Br 26%; bends BrO₃ groups"}, {"frequency_cm-1": 767, "symmetry": "E", "area_percent_of_strongest": 71, "kinetic_energy_and_motion": "O 80%, Br 20%; stretches Br–O antisymmetrically"}, {"frequency_cm-1": 800, "symmetry": "A1", "area_percent_of_strongest": 100, "kinetic_energy_and_motion": "O 89%; stretches Br–O symmetrically"}], "optical_modes_by_where_symmetry_allows_them": {"Raman and infrared": "3A1 + 4E", "neither Raman nor infrared": "A2"}, "mean_electronic_permittivity": 2.76}, "structure": {"cell": {"a": 5.955, "c": 8.268}, "sites": [["K", "3a", 0, 0, 0], ["Br", "3a", 0, 0, 0.4918], ["O", "9b", 0.1468, 0.8532, 0.4081]], "relaxed_in": "r²SCAN", "starting_structure": "a measured one from the Crystallography Open Database"}, "ground_state": {"method": "r²SCAN", "program": "dft", "energy_above_hull_meV_per_atom": 145, "magnetic_order": "none"}, "notes_on_the_results": {"notes": ["The line at 767 cm⁻¹ is 71% as strong as the strongest, so the calculation's error could make them change places.", "In the vibration at 800 cm⁻¹, with the largest move of an atom taken as 0.1 Å, the first-order changes of length include +0.11 Å for Br–O (1.66 Å long) and −0.03 to −0.01 Å for K–O (2.88 to 3.05 Å long, and changing most at 2.88).", "Polar modes are given at their transverse frequencies, with only the Raman area that is scattered within about 15 cm⁻¹ of those. Their longitudinal and oblique waves scatter at other frequencies, up to 840 cm⁻¹, and are left out of the lines, the total and the shares."]}, "run_times": {"this_property": ["r²SCAN DFPT Γ-point phonons, permittivity and Born charges with their ground state (5 atoms, 108 k-points, further k-points of its own for the field's response): 19 s on 4 vCPUs (AMD EPYC).", "r²SCAN DFPT Raman tensors and χ⁽²⁾ with their ground state (5 atoms, 4×4×4 k-mesh, 6×6×6 k-mesh for the density and further k-points of its own for the field's response): 48 s on 16 vCPUs (Intel Xeon).", "Together these used 14 vCPU-minutes."]}}